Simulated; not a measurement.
{"formula": "Cd2GeSiP4", "space_group": "I-4", "property": "vacancy", "of": {"defect": "Si vacancy", "ends_as": "P on Si's site beside a vacancy of P", "charge": 0}, "method": {"name": "r²SCAN supercell, relaxed in a fixed cell", "program": "dft", "known_error": "In 25 pure metals the vacancy's energy was 0.3 eV from the measured one on average and up to 1.1 eV off, and five vacancies other than O's in compounds with a gap were 0.2 to 1.1 eV too low; no alloy or metallic compound was checked, and of magnetic compounds only two oxides, whose O vacancies were 0.3 and 0.9 eV too high."}, "notes": ["It is in a supercell of 64 atoms that repeats every 11.5 Å.", "In the compound the chemical potential of Si is at most its element's, and wherever it is lower, the vacancy costs less by as much.", "Only the neutral defect was calculated, though in a crystal with a gap a charged one may cost less.", "The remaining notes are on the crystal's structure and ground state.", "The gap in r²SCAN is typically 20 to 30% too narrow, by our tests."], "caution": "Some of these results are doubtful; see the notes after them.", "structure": {"cell": {"a": 5.728, "c": 10.65}, "sites": [["Cd", "2a", 0, 0, 0], ["Cd", "2c", 0, 0.5, 0.25], ["Ge", "2b", 0, 0, 0.5], ["Si", "2d", 0, 0.5, 0.75], ["P", "8g", 0.2101, 0.2561, 0.628]], "relaxed_in": "r²SCAN", "starting_structure": "a calculated one from the Open Quantum Materials Database"}, "values": {"formation_energy_with_its_atom_put_in_its_element_eV": 2.3, "element_as": "Si (space group Fd-3m)", "change_of_net_moment_muB": 0.0}, "ground_state": {"method": "r²SCAN", "program": "dft", "energy_above_hull_meV_per_atom": 0, "magnetic_order": "none"}, "notes_on_the_results": {"notes": ["With no atom moved, it would take 5.41 eV in a run without spin, and perhaps far less with spin.", "Relaxing moves the nearest atoms: 4 P by between 2.12 Å inwards and 0.05 Å outwards. One P atom moves into the empty site and leaves its own, so the defect is an antisite beside a vacancy of P. The distances that shorten by 0.4 Å or more, to under 3.6 Å, are 3 P–P from 3.68 to 2.23 Å.", "The crystal's gap in r²SCAN is 1.62 eV, and the vacancy leaves no level deep in it, and no free electrons or holes. Its filled levels lie up to about 0.1 eV above the valence band.", "A learned potential (PET-OMat) gave DFT its first guess. It also pushed the atoms around this vacancy to look for other minima, and the lowest that it reached in that way led DFT to the form that counts. Such a search can miss a still lower one. Five further starting structures for DFT had a new bond or two between the vacancy's anions, or one anion moved into the empty site. Those gave no clearly lower form. Also relaxed: the same site from the undistorted crystal, 1.62 eV higher (its largest move is P's 0.71 Å and its shortest new contact is P–P at 2.28 Å)."]}, "run_times": {"this_property": ["The learned potential PET-OMat, relaxations of a supercell with a vacancy (63 atoms, 1 defect position): 35 s on 16 vCPUs (Intel Xeon).", "r²SCAN relaxation in a fixed cell, 8 runs (9 k-points): from 26 s (64 atoms, 5 steps) to 2.1 min (63 atoms, 15 steps) on 16 vCPUs, summing to 9.3 min.", "r²SCAN single point, 16 runs (63 atoms): from 16 s (9 k-points) to 73 s (9 k-points, spin-polarised) on 16 vCPUs, summing to 13 min.", "r²SCAN single point, 2 runs (8 atoms): 8 s (128 k-points) and 10 s (72 k-points) on 4 vCPUs (Intel Xeon).", "Together these used 6.2 vCPU-hours.", "Its runs, timed or not, include those on the perfect crystal, but not any shared ones behind its element's energy."]}}